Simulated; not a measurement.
{"formula": "YNiRhGe2", "space_group": "P4/nmm", "property": "optical response and colour of a metal", "method": {"name": "r²SCAN", "program": "dft", "known_error": "In our tests on 21 metals, its reflectance near 633 nm missed the measured one by 4 percentage points in the median, but by 19 to 28 in copper, TiN and AuAl₂, and in an earlier test by 38 in VN."}, "notes": ["The spectrum is that of independent particles, without local fields or spin–orbit coupling. The free electrons' damping isn't calculated, but taken as 0.1 eV. The transitions between bands are smeared by 0.1 eV, and their lifetimes, which would smooth peaks and dips, are left out.", "A reflectance is a flat surface's at normal incidence, and the colour is that of its mirror reflection in daylight. They and ε are means over polarisations. The film is free-standing and has that mean ε, and the sunlight is AM1.5G. The sphere is far smaller than the wavelength, and a value for a range is a mean over photon energy. The dip is the lowest clear local minimum from 390 to 750 nm, and its place is only rough.", "The lowest plasmon is taken as the first energy at which ε₁ rises through zero with an ε₂ under 2, or under 5 if that zero is sharp. The strongest peak of energy loss can lie far higher. Over 8 eV ε₁ often grazes zero, so the plasmon can be many eV wide, and another zero could have counted. Its energy hasn't been tested against measurement."], "values": {"unscreened_plasma_energy_of_free_electrons_eV": 4.04, "least_unscreened_plasma_energy_over_polarisations_eV": 2.56, "polarisation_of_plasmon_and_onset": "across c", "lowest_plasmon_eV": 17.33, "interband_onset_eV": null, "reflectance_percent": {"450 nm": 47, "550 nm": 49, "633 nm": 50, "650 nm": 53}, "permittivity_at_633_nm": {"ε1": -1.3, "ε2": 15}, "dip_in_reflectance": {"wavelength_nm": 580, "reflectance_percent": 46}, "interband_ε2": {"0.5 eV": 64, "0.75 eV": 50, "1 eV": 31, "1.25 eV": 25, "1.5 eV": 22, "2 eV": 14, "3 eV": 10, "5 eV": 8.8}, "plasmonic_quality_−ε1/ε2_at_633_nm": 0.09, "colour_CIELAB": {"L*": 76, "a*": -3, "b*": 1, "C*": 3}, "sunlight_absorbed_by_an_opaque_piece_percent": 43, "daylight_through_a_10_nm_film_percent": 28, "width_of_hyperbolic_range_eV": 0.0, "absorption_of_a_small_sphere_in_water_um2_per_um3": {"400 to 700 nm": 18, "700 to 1350 nm": 6.0}, "mean_interband_ε2_from_800_to_2500_nm": 37}, "structure": {"origin_choice": 2, "cell": {"a": 4.104, "c": 9.764}, "sites": [["Y", "2c", 0.25, 0.25, 0.2594], ["Rh", "2a", 0.75, 0.25, 0], ["Ni", "2c", 0.25, 0.25, 0.622], ["Ge", "2b", 0.75, 0.25, 0.5], ["Ge", "2c", 0.25, 0.25, 0.8605]], "relaxed_in": "r²SCAN", "starting_structure": "a guess, made by putting other elements into a known structure and scaling its cell"}, "ground_state": {"method": "r²SCAN", "program": "dft", "energy_above_hull_meV_per_atom": 0, "magnetic_order": "none"}, "notes_on_the_results": {"notes": ["The free electrons' plasma energy is 4.04 eV (4.6 across c and 2.6 along c). The plasmon is given for light polarised across c, where the crystal conducts best. That polarisation's ε₁ first rises through zero at 1.67 eV, but with an ε₂ of 21 that is too damped to count as a plasmon. The lowest zero that is sharp, or has little loss, is the plasmon at 17.33 eV.", "Up to 8 eV, the mean ε₂ of the transitions between bands has a local peak of 64 at 0.5 eV. For light polarised across c, the ε₂ of the transitions between bands is already over 1 at 0.3 eV, the lowest energy that is looked at, so no onset is given. A clear window, in which it stays under 1 just above the plasmon, is looked for only where the plasmon lies under 5 eV.", "At 633 nm, depending on the polarisation, it reflects 53% across c and 44% along c, a contrast of 9 points.", "The absorption of a small sphere of it in water has no strong, clear peak between 0.5 and 5 eV, but rises to 52 μm² per μm³ by 5 eV. The sphere's plasmon needs ε₁ near −3.5 and a small ε₂.", "From 4.73 eV to 5.27 eV, ε₁ is negative for one polarisation and positive for another, and that is the widest of several such stretches. But to count as hyperbolic it has to be larger in size than ε₂ in both, and no such range is 0.05 eV wide. Within that stretch it comes nearest at 5.12 eV, where ε is 0.64 + 8.9i across c and −0.72 + 8.7i along c."]}, "run_times": {"this_property": ["r²SCAN single point with independent-particle optics (10 atoms, 384 k-points, 192-point k-mesh for the optics, 156 bands, k·p interpolation between the k-points): 83 s on 4 vCPUs (Intel Xeon)."]}}